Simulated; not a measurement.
{"formula": "C10H10Cl2N2O8", "space_group": "P2_1/c", "property": "orbital make-up of the electronic states", "method": {"name": "r²SCAN+rVV10, with Löwdin's projections of the states", "program": "our DFT code", "known_error": "In our tests on 61 crystals, our DFT code and VASP agreed within 0.05 eV on a centre and 1 point on a share nine times in ten, but another choice of orbitals often changes a share by 10 to 60% of itself, and typically moves a centre by 0.1 eV, or by 0.3 for an early metal's d and 0.7 for a metal's p."}, "notes": ["Our DFT code projects the states on free atoms' orbitals, made orthogonal by Löwdin's method, and our own script averages over energy, so counts and shares are approximate.", "A shell's centre is the mean energy of the middle 80% of its filled states, over all its element's atoms, and its marks are the means around their 10% and 90% points. Its count includes its share of the bonds, so a formally empty shell has one too.", "Energies are from the valence-band top, and states are counted down to −12 eV. A shell may have gaps between its marks, so its centre is a mean and needn't be a level. Weight in a distant band can pull a mark far out, and the centre too.", "The shares of the highest filled and the lowest empty state are means over any states that are degenerate with them. Those within 0.3 eV can differ, since a flatter band nearby can outweigh that state.", "The rest of the states lies in shells that aren't named, such as most elements' outer s, or in no orbital, as between the atoms.", "The remaining notes are on the crystal's structure and ground state.", "In a crystal of molecules, the gap in r²SCAN+rVV10 was typically 35 to 45% narrower than by G₀W₀ in our tests."], "caution": "Some of these results are doubtful; see the notes after them.", "values": {"filled_shells": {"C 2p": {"electrons_per_atom": 2.8, "centre_eV": -4.72, "lower_mark_eV": -9.8, "upper_mark_eV": -0.9}, "H 1s": {"electrons_per_atom": 0.6, "centre_eV": -5.98, "lower_mark_eV": -10.1, "upper_mark_eV": -3.1}, "O 2p": {"electrons_per_atom": 4.7, "centre_eV": -2.54, "lower_mark_eV": -7.2, "upper_mark_eV": -0.2}, "N 2p": {"electrons_per_atom": 3.5, "centre_eV": -6.44, "lower_mark_eV": -10.8, "upper_mark_eV": -2.2}, "Cl 3p": {"electrons_per_atom": 1.4, "centre_eV": -7.07, "lower_mark_eV": -7.3, "upper_mark_eV": -5.4}}, "shares_within_0.3_eV_of_the_valence_band_top_percent": {"O 2p": 95, "C 2p": 3, "N 2p": 1, "the rest": 1}, "shares_within_0.3_eV_of_the_conduction_band_bottom_percent": {"C 2p": 73, "N 2p": 24, "O 2p": 1, "the rest": 2}, "shares_of_the_highest_filled_state_percent": {"O 2p": 95, "C 2p": 5, "the rest": 1}, "shares_of_the_lowest_empty_state_percent": {"C 2p": 72, "N 2p": 25, "O 2p": 1, "the rest": 2}}, "structure": {"cell": {"a": 4.845, "b": 11.34, "c": 12.154, "beta": 107.64}, "sites": [["C", "4e", 0.0203, 0.0636, 0.4916], ["C", "4e", 0.0382, 0.7332, 0.4638], ["C", "4e", 0.0769, 0.6491, 0.9454], ["C", "4e", 0.159, 0.1019, 0.4125], ["C", "4e", 0.1884, 0.2208, 0.3959], ["H", "4e", 0.1044, 0.6623, 0.4178], ["H", "4e", 0.1115, 0.1131, 0.9424], ["H", "4e", 0.1793, 0.6261, 0.8807], ["H", "4e", 0.2418, 0.0416, 0.3615], ["H", "4e", 0.2882, 0.2556, 0.3342], ["O", "4e", 0.1832, 0.009, 0.8211], ["O", "4e", 0.3154, 0.5134, 0.5779], ["O", "4e", 0.4828, 0.5711, 0.774], ["O", "4e", 0.4974, 0.6305, 0.2773], ["N", "4e", 0.0892, 0.2011, 0.9571], ["Cl", "4e", 0.4724, 0.5097, 0.3114]], "relaxed_in": "r²SCAN+rVV10", "starting_structure": "a measured one from the Crystallography Open Database"}, "ground_state": {"method": "r²SCAN+rVV10", "program": "our DFT code", "energy_above_hull_meV_per_atom": 692, "magnetic_order": "none"}, "notes_on_the_results": {"notes": ["What a shell has below the lowest energy that is counted, as in the 2s bands of N, O and F, is left out, so its count can be short. That limit may run through a band here, so the marks and centres of H 1s and N 2p may depend on it.", "The remaining notes are on the crystal's structure and ground state.", "Its volume ends 7% smaller than in the measured structure from which it began. The calculation leaves out thermal and zero-point expansion."]}, "run_times": {"this_property": ["Our DFT code, r²SCAN+rVV10 single point with density of states (64 atoms, 45 k-points, 300-point k-mesh for the density of states): 2.6 min on 16 vCPUs (Intel Xeon)."]}}